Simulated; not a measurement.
{"formula": "HfMn2SiC", "space_group": "Cmcm", "property": "altermagnetism and spin splitting", "method": {"name": "r²SCAN", "program": "dft", "known_error": "Its classing of a given order agreed with a second analysis for all 137 antiferromagnets in our tests, so it is as sure as the calculated order and structure."}, "notes": ["The values leave out spin–orbit coupling.", "The remaining notes are on the crystal's structure and ground state.", "r²SCAN can give a metal moments that are too large, or that the real one lacks, and can choose the wrong order."], "values": {"is_altermagnet": false, "largest_spin_moment_within_a_sphere_μB": 1.72, "best_other_order_less_best_altermagnet_meV_per_magnetic_atom": -37}, "structure": {"cell": {"a": 3.399, "b": 10.715, "c": 6.917}, "sites": [["Hf", "4c", 0, 0.4654, 0.25], ["Mn", "8f", 0, 0.1664, 0.0552], ["Si", "4c", 0, 0.7414, 0.25], ["C", "4a", 0, 0, 0]], "relaxed_in": "r²SCAN", "starting_structure": "a calculated one from the Alexandria database"}, "ground_state": {"method": "r²SCAN", "program": "dft", "energy_above_hull_meV_per_atom": 200, "magnetic_order": "antiferromagnetic"}, "notes_on_the_results": {"notes": ["In the calculated order, spins are parallel out to 3.40 Å, and opposed in all of the Mn–Mn pairs at 3.65 Å and in none at 4.22 Å. The real crystal's pattern can be another.", "It isn't an altermagnet, since a translation takes one spin's atoms to the other's, which makes the two spins' bands the same at every k-point. Of the orders that were searched, the best altermagnet lies 37 meV per Mn higher. That compares the best order of each sort on the structure and k-points of the search's rougher runs, and so leaves out what each gains by relaxing."]}}